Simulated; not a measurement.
{"fragment": "HBr", "formula": "HBr", "face": "W(110)", "about": "Part of a network of reactions for the thermal atomic layer deposition of W on itself. The slab was cut from the crystal at rev-vdW-DF2's lattice (a = 3.172 Å), and is 6.7 Å thick, with its lowest 50% of atoms held. In rev-vdW-DF2's tests of this slab with Cl, CO and an adatom, a finer k-mesh than the energies' moved an energy of adsorption by up to 0.04 eV (2.1%), a wider cell (where the site was the same) by 0.010 eV (0.5%), and more held layers by 0.02 eV (0.8%), where the percentages are of those energies' mean size.", "method": "Plane-wave PAW DFT. rev-vdW-DF2 made the structures and vibrations, from starts that learned potentials proposed, and r²SCAN+rVV10, optB88-vdW and RPBE are single points on those structures. optB88-vdW is close kin to rev-vdW-DF2, so their agreement shows little, and RPBE has no dispersion, so it binds large fragments too weakly. A star marks what is adsorbed. Each fragment is alone in its cell on a clean face, where a film that grows is crowded and rough. Energies are electronic, with no zero-point energy unless they say so. The slab is W64, with its lowest 32 atoms held, in a cell of 1.14 nm² by 22.5 Å, with a dipole correction. Its k-mesh is 3×3 for structures and 3×3 for energies, which are extrapolated from a Gaussian smearing of 0.2 eV. Each energy had a search for lower electronic states. rev-vdW-DF2's also tested for a magnet, and the other methods have spin only where it found one. Free molecules and solids were relaxed in rev-vdW-DF2 too, in cells and meshes of their own, and each method has one cutoff for them and the slab. Atoms count as bonded within 1.22 times the sum of their covalent radii plus 0.1 Å, and hollows of different stacking aren't told apart. Wavenumbers are with the slab held still, so by the reduced mass the stretch of a bond to one of its atoms is too low, by up to about half where that atom is much the lighter.", "search": "The learned potential PET-MAD relaxed 32 starts, which were made by docking it at random sites. It then tried 16 changes to the lowest. Another learned potential relaxed 48 more starts. DFT relaxed 3 of the proposed structures.", "known_errors": ["Against 9 binding energies of H, O and small molecules on Ru, Rh and Ir, derived from measurements, the mean absolute error was 0.33 eV (29% of the mean size) in rev-vdW-DF2, 0.49 (43%) in r²SCAN+rVV10, 0.33 (29%) in optB88-vdW and 0.29 (25%) in RPBE. In rev-vdW-DF2, all of them were too strong. RPBE's error is mostly that of NH₃ and two alkanes, which it binds too weakly or not at all. In rev-vdW-DF2, 7 differences between them of over 0.2 eV (0.61 on average) were 25% off, and 100% had the right sign. So rev-vdW-DF2 missed our pass mark (0.2 eV and 25%, with differences under 50% off and 85% right in sign). Trends between faces are barely tested. No measured case had a halogen, a precursor or a large ligand, or was on Mo or a compound.", "A random 75 early fragments were searched again, about three times as hard and from another seed. In rev-vdW-DF2 that found a state over 0.1 eV lower (3% of a mean formation energy) in 6 of them, by at most 0.8 eV. The larger ones among them had had about 50 to 65 starts on PET-MAD, where later ones have 112."], "first_starts_that_became_something_else_on_PET-MAD": {"Br* + H*": 20}, "adsorption_energy_eV": {"reaction": "HBr(g) → HBr*", "rev-vdW-DF2": -0.45, "r²SCAN+rVV10": -0.53, "optB88-vdW": -0.45, "RPBE": 0.0, "range": "0.53 eV, 148% of their mean size (0.08 eV without RPBE)", "signs": "too near zero to tell"}, "desorption": {"about": "Whole, by detailed balance with an ideal gas, assuming that every collision sticks with no barrier, on 15 sites a nm². It may react sooner. The adsorbate's atoms vibrate harmonically on a rigid slab, with imaginary modes and those under 50 cm⁻¹ raised to that, which understates the entropy of what is loosely bound.", "°C": [200, 300, 400], "rev-vdW-DF2_zero_point_change_on_adsorbing_eV": 0.03, "free_energy_of_adsorption_at_10_Pa_eV": {"rev-vdW-DF2": [0.58, 0.78, 0.99], "r²SCAN+rVV10": [0.5, 0.7, 0.91], "optB88-vdW": [0.57, 0.78, 0.98]}, "log10_rate_constant_per_s": {"rev-vdW-DF2": [10.1, 10.8, 11.3], "r²SCAN+rVV10": [9.3, 10.1, 10.7], "optB88-vdW": [10.0, 10.7, 11.2], "range": [0.8, 0.7, 0.6]}, "unbound_at_this_structure_or_too_weakly_bound_for_a_rate_in": ["RPBE"]}, "in_rev-vdW-DF2": {"bonded": "Br to 1 W", "bonds_to_the_slab_Å": {"Br1–W(s)": [2.76]}, "own_bonds_Å": {"Br1–H2": 1.46}, "bader_charge_e": -0.0, "bader_charges_e": {"Br1": -0.12, "H2": 0.12}, "work_function_eV": {"clean": 5.02, "with_it": 4.52}, "d_band_centre_of_the_bonded_atoms_when_clean_eV": 0.0, "largest_move_of_a_slab_atom_Å": 0.07, "wavenumbers_cm-1": "31 34 93 127 421 2237", "poses_and_their_eV_above_it_on_the_structures_mesh": [["Br to 1 W", 0.0], ["Br to 2 W", 0.02]], "structure_Å": "Br1 0.00 0.00 2.81; H2 -0.77 -1.11 3.37; W(s) -0.16 -0.23 0.06"}, "run_times": ["a search for a fragment's poses with the learned potential PET-MAD (66 atoms): 73 s on 16 vCPUs (AMD EPYC).", "relaxations with a learned potential, and not DFT (66 atoms): 6 s on one shared H100.", "rev-vdW-DF2 relaxation of a slab, 4 runs (64 to 66 atoms): 78 to 263 s each on 16 vCPUs (AMD EPYC, Intel Xeon).", "rev-vdW-DF2 single point on a slab, with a search for lower electronic states, 4 runs (64 to 66 atoms): 35 to 392 s each on 16 vCPUs (AMD EPYC, Intel Xeon).", "r²SCAN+rVV10 single point on a slab, with a search for lower electronic states, 2 runs (64 to 66 atoms): 196 to 208 s each on 16 vCPUs (Intel Xeon).", "optB88-vdW single point on a slab, with a search for lower electronic states, 2 runs (64 to 66 atoms): 75 to 78 s each on 16 vCPUs (AMD EPYC, Intel Xeon).", "RPBE single point on a slab, with a search for lower electronic states, 2 runs (64 to 66 atoms): 36 to 68 s each on 16 vCPUs (AMD EPYC, Intel Xeon).", "rev-vdW-DF2 force constants of an adsorbate by finite differences in the DFT code (66 atoms): 398 s on 16 vCPUs (Intel Xeon)."]}